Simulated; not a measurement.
{"step": "Ti(N(CH3)2)2(NH)Cl* → Ti(N(CH3)2)2(NH)* + Cl*", "face": "TiN(100)", "about": "Part of a network of reactions for the thermal atomic layer deposition of TiN on itself. The slab was cut from the crystal at rev-vdW-DF2's lattice (a = 4.230 Å), and is 6.4 Å thick, with its lowest 50% of atoms held and N and Ti outermost. In rev-vdW-DF2 it had the lowest surface energy of 6 endings with the film's own formula, of 6 low-index faces that aren't polar, each in its smallest cell. In rev-vdW-DF2's tests of this slab with Cl, CO and an adatom, a finer k-mesh than the energies' moved an energy of adsorption by up to 0.03 eV (1.4%), a wider cell (where the site was the same) by 0.010 eV (0.5%), and more held layers by 0.12 eV (6.2%), where the percentages are of those energies' mean size. Its low work function can bring the program's warning of density in the vacuum, but 7.5 Å more vacuum moved the energies of NH₃, NH₂ and Br by under 0.001 eV (0.1% of their binding). Vibrations are taken on a rigid slab, so by the reduced mass the stretch of a bond to one of its N, other than H's, can be a quarter or more too low.", "method": "Plane-wave PAW DFT in our DFT code. rev-vdW-DF2 made the structures and vibrations, from starts that learned potentials proposed, and r²SCAN+rVV10, optB88-vdW and RPBE are single points on those structures. optB88-vdW is close kin to rev-vdW-DF2, so their agreement shows little, and RPBE has no dispersion, so it binds large fragments too weakly. A star marks what is adsorbed. Each fragment is alone in its cell on a clean face, where a film that grows is crowded and rough. Energies are electronic, with no zero-point energy unless they say so. The slab is Ti48N48, with its lowest 48 atoms held, in a cell of 1.07 nm² by 25 Å, with a dipole correction. Its k-mesh is 2×2 shifted for structures and 3×3 for energies, which are extrapolated from a Gaussian smearing of 0.2 eV. Each energy had a search for lower electronic states. rev-vdW-DF2's also tested for a magnet, and the other methods have spin only where it found one. Wavenumbers are with the slab held still, so by the reduced mass the stretch of a bond to one of its atoms is too low, by up to about half where that atom is much the lighter. Reactants and products are each at their lowest found, and apart, from runs that aren't among those timed here. Atoms count as bonded within 1.22 times the sum of their covalent radii plus 0.1 Å, and hollows of different stacking aren't told apart.", "search": "The learned potential PET-MAD began 18 scans and 40 guesses with the bonds half made, and refined the lowest, which it also tried at 24 other places. Another learned potential climbed from 32 copies of the lowest tops. DFT tried 3 of the lowest paths, and a lower one may exist. Moves between sites and conformers are taken to be faster than the step. One calculator jumped between all these structures, which is the likely cause of any warning on its trajectory's energy.", "known_errors": ["Against 15 barriers of small molecules on Ru, Rh, Ir and NiAl, derived from measurements (three are those of functionals that match molecular beams, one of them RPBE), the mean absolute error was 0.41 eV (46% of the mean size) in rev-vdW-DF2, 0.50 (55%) in r²SCAN+rVV10, 0.35 (39%) in optB88-vdW and 0.16 (18%) in RPBE. On average rev-vdW-DF2 put the 7 from the gas 0.56 eV (77%) too low, the 5 splittings on the surface 0.29 eV (31%) too low and the 3 recombinations 0.28 eV (22%) too high. In rev-vdW-DF2, 29 differences between them of over 0.2 eV (0.87 on average) were 58% off, and 86% had the right sign. So rev-vdW-DF2 missed our pass mark (0.2 eV and 25%, with differences under 50% off and 85% right in sign). RPBE met it. Trends between faces are barely tested. No measured case had a halogen, a precursor or a large ligand, or was on Mo or a silicide.", "In all 26 whole reactions that were checked against tabulated enthalpies (of metal halides, carbonyls and RuO₄), all four methods put the way from the gaseous precursor to the film too far uphill, by a mean 1.6 to 1.9 eV a molecule (47% to 57% of the mean size). Their spread doesn't show this error, and how it's shared among the steps is unknown.", "A random 162 steps were searched again on PET-MAD alone, about three times as hard and from another seed. In rev-vdW-DF2 its top was over 0.1 eV lower (about 14% of a typical barrier) in 24, and that much higher in 11. Only 10 of the lower ones were converged saddles that lead to the products, and those were at most 0.5 eV lower.", "As a test of the program alone, VASP made r²SCAN+rVV10 single points on the same structures for 1099 steps of smaller fragments without spin. Its barriers differed from our DFT code's by a mean 0.004 eV (0.6% of their mean size), and by at most 0.03."], "outcome": "The top is a saddle that was converged on DFT's forces, with a negative curvature along its mode. DFT relaxations from its two sides gave the structures before and after it. Those could stop at 0.05 eV/Å, so either may be a shelf and no true minimum.", "top_above_the_reactants_eV": {"rev-vdW-DF2": 1.09, "r²SCAN+rVV10": 1.19, "optB88-vdW": 1.08, "RPBE": 0.87, "range": "0.32 eV, 30% of their mean size (0.11 eV without RPBE)"}, "reaction_energy_eV": {"rev-vdW-DF2": 0.91, "r²SCAN+rVV10": 1.0, "optB88-vdW": 0.9, "RPBE": 0.43, "range": "0.57 eV, 70% of their mean size (0.10 eV without RPBE)", "signs": "agree"}, "rates": {"about": "By transition-state theory, at kT/h over the highest in free energy of the top and the two sides, with no tunnelling, diffusion or count of equivalent paths. Where two fragments meet, a constant is per site, and is to be multiplied by both coverages. The adsorbate's atoms vibrate harmonically on a rigid slab, with imaginary modes and those under 50 cm⁻¹ raised to that, which understates the entropy of what is loosely bound.", "°C": [200, 300, 400], "forward": {"rev-vdW-DF2_zero_point_change_to_the_top_eV": -0.04, "rev-vdW-DF2_prefactor_over_the_top_at_300_°C_per_s": "2.8e+13", "log10_rate_constant_per_s": {"rev-vdW-DF2": [2.2, 4.2, 5.6], "r²SCAN+rVV10": [1.1, 3.3, 4.9], "optB88-vdW": [2.3, 4.3, 5.7], "RPBE": [4.6, 6.2, 7.3], "range": [3.5, 2.9, 2.4], "range_without_RPBE": [1.2, 1.0, 0.8]}}, "backward": {"rev-vdW-DF2_zero_point_change_to_the_top_eV": 0.03, "rev-vdW-DF2_prefactor_over_the_top_at_300_°C_per_s": "3.1e+11", "log10_rate_constant_per_s": {"rev-vdW-DF2": [9.2, 9.6, 9.8], "r²SCAN+rVV10": [9.1, 9.5, 9.8], "optB88-vdW": [9.3, 9.6, 9.9], "RPBE": [6.6, 7.4, 8.0], "range": [2.7, 2.2, 1.9], "range_without_RPBE": [0.2, 0.1, 0.1]}}}, "in_rev-vdW-DF2": {"apart": {"Ti(N(CH3)2)2(NH)Cl*": "Ti to 1 N and 4 Ti; N to 1 Ti (×3); Cl to 1 Ti", "Ti(N(CH3)2)2(NH)*": "Ti to 1 N and 4 Ti; N to 1 Ti (×3)", "Cl*": "Cl to 1 Ti"}, "along_the_path": {"before": {"eV_against_the_top_on_the_structures_mesh": -1.09, "parting_Ti1–Cl20_Å": 2.46, "bonded": "Ti to 1 N and 4 Ti; N to 1 Ti (×3); Cl to 1 Ti"}, "top": {"eV_against_the_top_on_the_structures_mesh": 0.0, "parting_Ti1–Cl20_Å": 3.99, "bonded": "Ti to 1 N and 4 Ti; N to 1 Ti (×3); Cl to 1 Ti"}, "after": {"eV_against_the_top_on_the_structures_mesh": -0.36, "parting_Ti1–Cl20_Å": 5.42, "bonded": "Ti to 1 N and 4 Ti; N to 1 Ti (×3); Cl to 1 Ti"}}, "at_the_top": {"bonds_to_the_slab_Å": {"Ti1–N(s)": [1.96], "Ti1–Ti(s)": [2.8, 2.94, 3.04, 3.28], "N6–Ti(s)": [2.33], "N15–Ti(s)": [2.31], "Cl20–Ti(s)": [2.71], "N21–Ti(s)": [2.05]}, "own_bonds_Å": {"Ti1–N6": 2.09, "C2–N6": 1.47, "N6–C7": 1.47, "Ti1–N15": 2.12, "C11–N15": 1.47, "N15–C16": 1.47, "Ti1–N21": 1.8}, "bader_charge_e": -1.02, "bader_charges_e": {"Ti1": 1.8, "C2": 0.31, "N6": -1.16, "C7": 0.31, "C11": 0.28, "N15": -1.17, "C16": 0.31, "Cl20": -0.73, "N21": -1.26}, "work_function_eV": {"clean": 3.17, "with_it": 3.48}, "d_band_centre_of_the_bonded_atoms_when_clean_eV": 0.79, "largest_move_of_a_slab_atom_Å": 0.19, "wavenumbers_cm-1": "73i 84 95 106 107 138 150 167 174 179 199 215 235 240 257 267 271 281 298 329 341 372 383 390 412 495 511 515 749 903 912 1012 1022 1064 1066 1089 1100 1109 1114 1197 1199 1365 1378 1397 1407 1412 1418 1435 1436 1437 1442 1450 1454 2782 2825 2827 2861 2887 2892 2894 2899 2983 3012 3051 3056 3413", "structure_Å": "Ti1 0.00 0.00 2.03; C2 -1.92 -2.15 2.95; H3 -2.87 -2.69 2.71; H4 -1.09 -2.77 2.59; H5 -1.86 -2.08 4.05; N6 -1.90 -0.81 2.34; C7 -2.96 0.00 2.97; H8 -3.95 -0.48 2.83; H9 -2.80 0.10 4.06; H10 -2.98 1.00 2.53; C11 3.06 -0.64 2.86; H12 2.86 -1.67 2.54; H13 3.04 -0.62 3.96; H14 4.09 -0.35 2.56; N15 2.09 0.30 2.29; C16 2.49 1.63 2.78; H17 3.54 1.85 2.49; H18 2.47 1.66 3.89; H19 1.83 2.41 2.40; Cl20 1.65 -3.62 2.36; N21 -0.47 1.73 2.06; H22 -0.71 2.50 2.70; Ti(s) -0.49 1.88 0.02; Ti(s) 2.11 0.17 -0.01; Ti(s) -2.15 -0.75 0.02; Ti(s) 0.42 -2.46 -0.09; N(s) -0.02 -0.28 0.09; Ti(s) 2.84 -4.02 -0.05"}}, "run_times": ["a search for a fragment's poses with the learned potential PET-MAD (118 atoms): 730 s on 16 vCPUs (AMD EPYC).", "a search for a step's saddles with the learned potential PET-MAD (118 atoms): 1,768 s on 16 vCPUs (AMD EPYC).", "rev-vdW-DF2 search for a saddle and its ends in our DFT code, with the learned potential PET-MAD choosing the steps (118 atoms): 1,045 s on 16 vCPUs (AMD EPYC).", "rev-vdW-DF2 relaxation of a slab in our DFT code (96 atoms): 72 s on 16 vCPUs (Intel Xeon).", "rev-vdW-DF2 single point on a slab in our DFT code, with a search for lower electronic states, 3 runs (96 to 118 atoms): 53 to 526 s each on 16 vCPUs (AMD EPYC, Intel Xeon).", "r²SCAN+rVV10 single point on a slab in our DFT code, with a search for lower electronic states, 2 runs (96 to 118 atoms): 141 to 601 s each on 16 vCPUs (AMD EPYC, Intel Xeon).", "optB88-vdW single point on a slab in our DFT code, with a search for lower electronic states, 2 runs (96 to 118 atoms): 53 to 209 s each on 16 vCPUs (AMD EPYC, Intel Xeon).", "RPBE single point on a slab in our DFT code, with a search for lower electronic states, 2 runs (96 to 118 atoms): 65 to 125 s each on 16 vCPUs (Intel Xeon).", "searches for saddles and their ends with a learned potential, and not DFT (118 atoms): 11 s on one shared H100.", "rev-vdW-DF2 force constants of an adsorbate by finite differences in our DFT code, 4 runs (118 atoms): 554 to 1,069 s each on 16 vCPUs (AMD EPYC, Intel Xeon)."]}